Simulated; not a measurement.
{"formula": "NiAl2O4", "space_group": "P4_122", "property": "surface energy and band edges", "of": {"face": "(1 0 0)", "termination": "half a plane of Ni2O4, with NiAl3O4 at 1.44 Å beneath it as cut"}, "method": {"name": "r²SCAN+U (U = 2.4 eV on Ni) on a slab, with HSE06 for the band edges that are marked so", "program": "dft", "known_error": "Magnets with a gap are untested, and on ten faces of other crystals ionisation energies were on average 0.8 eV too low in r²SCAN and 0.4 eV off in HSE06, and up to 1.7 and 1.1 too low. No slab in those tests had a U."}, "notes": ["The slab was started in the crystal's magnetic order, and no other was tried at the face.", "The band edges are the crystal's own, and leave out the face's states in the gap.", "The moments are sizes, for each element's outermost atoms, however deep those lie. Each is within a sphere whose radius is about 0.4 of its atom's shortest bond, so a change in that bond at the face changes the value by that alone.", "The cut leaves half of one plane on each side, and a face that ends in a whole plane can have very different values.", "The cut breaks 13.2 Ni–O (2.03 to 2.06 Å) and 8.8 Al–O (1.78 Å) bonds per nm², for the two new faces together.", "With a U, the d or f electrons at a face may have several states, and no other was sought.", "The slab is bare and stoichiometric. A learned potential (PET-OMat) chose its cut and starting positions, from which r²SCAN+U relaxed it, with its middle held. A reconstruction may have been missed.", "The remaining notes are on the crystal's structure and ground state.", "In our tests on oxides of divalent Mn or Ni, the gap in r²SCAN with a U was mostly too narrow, by up to 1.8 eV.", "r²SCAN+U can choose the wrong magnetic order, or give one to a crystal that really has none."], "caution": "Some of these results are doubtful; see the notes after them.", "structure": {"cell": {"a": 5.699, "c": 7.998}, "sites": [["Ni", "4a", 0, 0.247, 0], ["Al", "4b", 0.5, 0.2457, 0], ["Al", "4c", 0.2551, 0.2551, 0.375], ["O", "8d", 0.0103, 0.2671, 0.7428], ["O", "8d", 0.2662, 0.4915, 0.9883]], "relaxed_in": "r²SCAN+U (U = 2.4 eV on Ni)", "starting_structure": "a calculated one from the Open Quantum Materials Database", "slab": {"atoms": 168, "thickness_A": 17.1, "surface_cell": {"a": 8.0, "b": 11.4, "gamma": 90.0}}}, "values": {"surface_energy_J_per_m2": 2.08, "ionisation_energy_eV": 6.34, "electron_affinity_eV": 2.0, "ionisation_energy_hse06_eV": 6.93, "electron_affinity_hse06_eV": 1.36, "gap_at_face_eV": 2.11, "filled_surface_states_above_valence_top_eV": 0.36, "empty_surface_states_below_conduction_bottom_eV": 1.86, "tensile_surface_stress_averaged_over_directions_N_per_m": 1.7, "outer_atoms_move_out_from_slab_middle_A": {"O": {"least": -1.64, "greatest": -0.05}, "Ni": -0.13}, "moment_within_spheres_of_topmost_atoms_μB": {"Ni": 1.59}, "their_moment_within_spheres_in_the_crystal_μB": {"Ni": 1.68}}, "ground_state": {"method": "r²SCAN+U", "program": "dft", "energy_above_hull_meV_per_atom": 0, "magnetic_order": "antiferromagnetic"}, "notes_on_the_results": {"notes": ["Relaxing forms new Al–O bonds of 1.77 Å in place of severed ones.", "It moves O atoms by up to 2.7 Å, so the values are of a face that has rearranged, and may no longer end as it was cut."]}, "run_times": {"this_property": ["The learned potential PET-OMat, first guess at the structure, which DFT may not use (56 atoms): 9 s on 4 vCPUs (AMD EPYC).", "The learned potential PET-OMat, screening and relaxations of candidate slabs, 6 runs: from 8 s (at most 96 atoms) to 10 min (at most 200 atoms, 6 faces) on 16 vCPUs, summing to 17 min.", "r²SCAN+U relaxation in a fixed cell, 8 runs (spin-polarised, cell with vacuum): from 1.7 min (112 atoms, 6 k-points, 5 steps) to 5.0 min (168 atoms, 6 k-points, 5 steps) on 16 vCPUs (Intel Xeon), summing to 28 min.", "r²SCAN+U single point, 15 runs (spin-polarised): from 24 s (56 atoms, 3×3×3 k-mesh) to 9.8 min (168 atoms, 9 k-points, cell with vacuum) on 16 vCPUs, summing to 41 min.", "r²SCAN+U single point with band energies, 5 runs (spin-polarised): from 42 s (56 atoms, 3×3×3 k-mesh, bands at 1 k-point) to 12 min (168 atoms, 9 k-points, bands at 20 k-points, cell with vacuum) on 16 vCPUs (Intel Xeon), summing to 41 min.", "HSE06 single point with band energies (56 atoms, 3×3×3 k-mesh, bands at 2 k-points, spin-polarised): 2.4 min on 32 vCPUs (AMD EPYC).", "HSE06 single point, 4 runs (112 atoms, 4 k-points, spin-polarised, cell with vacuum): 6.5 to 14 min each on 16 vCPUs (Intel Xeon), summing to 40 min.", "Together these used 46 vCPU-hours.", "These runs were for 4 cuts of its faces together."]}}